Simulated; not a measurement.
{"formula": "Na5Li4Ti5O14", "space_group": "P1", "property": "relaxed structure and formation energy", "method": {"name": "r²SCAN+U (U = 1.4 eV on Ti)", "program": "dft", "known_error": "On oxides and halides with a U in our tests, it missed measured formation enthalpies by 0.03 eV per atom and volumes by 1% on average. Its competing phases and elements may have used any of our builds. Put on one zero, their energies agreed within 0.13 meV per atom in nine of ten, but about one magnetic run in fifty ended in another state."}, "notes": ["A learned potential took the relaxation's first steps, and DFT finished it. No distortion of lower symmetry was looked for, except any that an order of spins or orbitals brings, so the crystal may be unstable against one.", "The hull is built from a list of measured and predicted phases of these elements, in the same method. Most of those were relaxed by a learned potential and then loosely by DFT, which in a few left the potential's cell as it was.", "The energies of the metals with a U, and of O₂, F₂ and Cl₂, each have a shift that is fitted to measured formation enthalpies.", "A label such as Na1 counts that element's sites, in the structure's order.", "The formation energy is relative to bcc Na, bcc Li, Ti's fitted energy and O₂'s fitted energy.", "Our list of phases has no other structure of this formula, so none was compared.", "In our tests on six oxides and oxyhalides of Ti or V with one d electron, the gap in r²SCAN with a U was 0.1 to 0.7 eV too narrow in three, but about 0.8 too wide in the three whose measured gaps are only 0.1 to 0.2 eV.", "r²SCAN+U can choose the wrong magnetic order, or give one to a crystal that really has none.", "A U can give moments to a compound with one d electron that really has none, as it does the metal SrVO₃, and VO₂, whose ions really pair."], "caution": "Some of these results are doubtful; see the notes after them.", "values": {"formation_energy_eV_per_atom": -2.755, "energy_above_hull_meV_per_atom": 18, "band_gap_eV": 1.01, "gap_is_direct": true, "least_direct_gap_eV": 1.01, "density_g_per_cm3": 3.55, "volume_Å3_per_atom": 10.12, "magnetic_order": "ferromagnetic", "kind_of_order_is_decided_in_this_method": false, "net_moment_μB_per_formula_unit": 1.0, "dimensions_of_bonding": 3, "is_polar": true, "nearest_neighbours_Å": {"Ti–O": 1.88, "Li–O": 2.04, "Na–O": 2.23}, "neighbours": {"Na1, Na2 and Na3": "6 O at 2.25 to 2.44 Å [NaO₆ octahedron, angles 75 to 105°]", "Na4 and Na5": "6 O at 2.23 to 2.37 Å [NaO₆ octahedron, angles 75 to 105°]", "Li1 and Li3": "6 O at 2.06 to 2.30 Å [LiO₆ octahedron, angles 81 to 102°]", "Li2": "6 O at 2.08 to 2.44 Å [LiO₆ octahedron, uneven bonds, angles 76 to 101°]", "Li4": "6 O (3 at 2.04 to 2.09 and 3 at 2.37 to 2.64 Å) [LiO₆ octahedron, uneven bonds, angles 77 to 103°]", "Ti1, Ti2, Ti3 and Ti5": "6 O at 1.88 to 2.11 Å [TiO₆ octahedron, uneven bonds, angles 79 to 98°]", "Ti4": "6 O at 1.96 to 2.21 Å [TiO₆ octahedron, uneven bonds, angles 80 to 100°]", "O1, O3, O4, O9 and O10": "2 Ti at 1.91 to 2.03 Å, 1 Li at 2.11 to 2.21 Å and 3 Na at 2.25 to 2.40 Å", "O2": "2 Ti at 1.96 and 2.03 Å, 2 Li at 2.08 and 2.22 Å and 2 Na at 2.32 and 2.36 Å", "O5, O8 and O14": "2 Ti at 1.88 to 2.10 Å, 3 Li at 2.04 to 2.44 Å and 1 Na at 2.23 to 2.29 Å", "O6 and O11": "2 Ti at 1.94 to 2.04 Å, 2 Li (1 at 2.06 to 2.09 and 1 at 2.37 to 2.64 Å) and 2 Na at 2.26 to 2.38 Å", "O7": "3 Ti (1 at 1.97, 1 at 2.08 and 1 at 2.21 Å), 1 Li at 2.33 Å and 2 Na at 2.34 and 2.35 Å", "O12": "3 Ti (1 at 1.97, 1 at 2.11 and 1 at 2.14 Å) and 3 Na (1 at 2.31, 1 at 2.37 and 1 at 2.44 Å)", "O13": "2 Ti at 1.98 and 2.00 Å, 3 Li (1 at 2.09, 1 at 2.13 and 1 at 2.39 Å) and 1 Na at 2.29 Å"}, "shortest_distances_of_other_pairs_Å": {"Li–Li": 2.83, "Li–Ti": 2.86, "Na–Na": 2.87, "Na–Li": 2.9, "Ti–Ti": 2.91, "Na–Ti": 3.08}, "lowest_mixture_of_other_formulas": [{"formula": "Na3LiTi2O6", "space_group": "C2/m", "share_of_atoms": 0.571, "formation_energy_eV_per_atom": -2.731, "structure_is_from": "Alexandria"}, {"formula": "Li2TiO3", "space_group": "C2/c", "share_of_atoms": 0.286, "formation_energy_eV_per_atom": -2.877, "structure_is_from": "the Materials Project"}, {"formula": "NaTiO2", "space_group": "P-1", "share_of_atoms": 0.143, "formation_energy_eV_per_atom": -2.729, "structure_is_from": "the Materials Project"}], "energy_above_that_mixture_meV_per_atom": 18}, "structure": {"cell": {"a": 5.173, "b": 6.959, "c": 8.126, "alpha": 88.22, "beta": 77.97, "gamma": 82.14}, "sites": [["Na", "1a", 0, 0, 0], ["Na", "1a", 0.1336, 0.7024, 0.703], ["Na", "1a", 0.4076, 0.1416, 0.1361], ["Na", "1a", 0.5596, 0.8617, 0.8553], ["Na", "1a", 0.8464, 0.2731, 0.2813], ["Li", "1a", 0.0536, 0.8514, 0.3605], ["Li", "1a", 0.269, 0.4104, 0.441], ["Li", "1a", 0.3511, 0.2918, 0.7816], ["Li", "1a", 0.7284, 0.5726, 0.5462], ["Ti", "1a", 0.1991, 0.5689, 0.0754], ["Ti", "1a", 0.4857, 0.0062, 0.5033], ["Ti", "1a", 0.6223, 0.7149, 0.2291], ["Ti", "1a", 0.7743, 0.4281, 0.9171], ["Ti", "1a", 0.9125, 0.1517, 0.6417], ["O", "1a", 0.085, 0.324, 0.0185], ["O", "1a", 0.1763, 0.1318, 0.4183], ["O", "1a", 0.231, 0.0161, 0.7161], ["O", "1a", 0.3182, 0.8166, 0.125], ["O", "1a", 0.422, 0.725, 0.4509], ["O", "1a", 0.4449, 0.555, 0.8558], ["O", "1a", 0.5087, 0.4549, 0.1689], ["O", "1a", 0.5968, 0.2531, 0.539], ["O", "1a", 0.6939, 0.1612, 0.8644], ["O", "1a", 0.7062, 0.9669, 0.2667], ["O", "1a", 0.7955, 0.8959, 0.5907], ["O", "1a", 0.8839, 0.6925, 0.9923], ["O", "1a", 0.9462, 0.582, 0.299], ["O", "1a", 0.9886, 0.4122, 0.67]], "relaxed_in": "r²SCAN+U (U = 1.4 eV on Ti)", "before_relaxation": {"source": "a calculated one from the Materials Project", "space_group": "P1", "cell": {"a": 5.227, "b": 7.014, "c": 8.189, "alpha": 88.74, "beta": 78.03, "gamma": 82.31}, "sites": [["Na", "1a", 0, 0, 0], ["Na", "1a", 0.1351, 0.705, 0.7027], ["Na", "1a", 0.4046, 0.1431, 0.1382], ["Na", "1a", 0.5603, 0.8652, 0.8552], ["Na", "1a", 0.8459, 0.2766, 0.2822], ["Li", "1a", 0.0564, 0.8498, 0.3586], ["Li", "1a", 0.2661, 0.4251, 0.4339], ["Li", "1a", 0.3494, 0.2916, 0.7811], ["Li", "1a", 0.705, 0.5669, 0.5633], ["Ti", "1a", 0.1991, 0.5718, 0.0755], ["Ti", "1a", 0.4903, 0.0071, 0.5017], ["Ti", "1a", 0.6269, 0.7145, 0.2279], ["Ti", "1a", 0.7733, 0.4274, 0.9158], ["Ti", "1a", 0.9192, 0.1504, 0.6383], ["O", "1a", 0.0835, 0.3246, 0.0167], ["O", "1a", 0.1765, 0.1371, 0.4197], ["O", "1a", 0.2312, 0.0182, 0.7158], ["O", "1a", 0.321, 0.8179, 0.1223], ["O", "1a", 0.4217, 0.7222, 0.4498], ["O", "1a", 0.4579, 0.5548, 0.8487], ["O", "1a", 0.5184, 0.4526, 0.1605], ["O", "1a", 0.5997, 0.2557, 0.5418], ["O", "1a", 0.6955, 0.1692, 0.8702], ["O", "1a", 0.7083, 0.9691, 0.2662], ["O", "1a", 0.7961, 0.898, 0.5913], ["O", "1a", 0.8864, 0.6865, 0.9843], ["O", "1a", 0.9532, 0.5823, 0.2985], ["O", "1a", 0.9846, 0.4164, 0.6797]]}}, "notes_on_the_results": {"notes": ["Another state ties with parallel spins, which are shown by convention.", "The lowest orders that were compared lie within 1 meV per magnetic atom of each other, so in this method the crystal would order only below about 10 K, if at all, unless other pairs of spins couple more strongly.", "Through its 6 O, each Na shares edges with 3 to 6 Na, 2 to 5 Li and 4 to 5 Ti, and corners with 1 to 3 Li and 3 to 5 Ti. Through its 6 O, each Li shares edges with 4 Na, 2 to 4 Li and 4 to 6 Ti, and corners with 0 to 5 Na, 1 to 2 Li (Li–O–Li 165 to 171°) and 0 to 5 Ti. Through their 6 O, Ti1 and Ti4 each share edges with 5 Na, 3 Li and 4 Ti, and corners with 4 Na and 2 Li. Through their 6 O, Ti2 and Ti5 each share edges with 4 Na, 5 Li and 3 Ti, and corners with 4 Na and 2 Li. Through its 6 O, Ti3 shares edges with 4 Na, 4 Li and 4 Ti, and corners with 5 Na and 1 Li.", "The magnetic order is undecided, since the lowest states are too close to rank with confidence.", "The gap depends on the order: in r²SCAN+U and on the same k-points, another state, with opposed spins and no net moment, has a gap that is 0.05 eV wider.", "Occupations of the d shells' natural orbitals, out of 1 for each spin, with U = 1.4 eV on Ti: Ti1, majority 0.30 × 2, 0.18, 0.17, 0.16 and minority 0.30 × 2, 0.17, 0.16 × 2; Ti2, 0.31, 0.29, 0.17 × 3 in both spins; Ti3, 0.30 × 2, 0.18 × 2, 0.16 in both spins; Ti4, majority 0.90, 0.26, 0.20, 0.14, 0.13 and minority 0.24, 0.20, 0.12, 0.11, 0.08. Other sites are left out.", "The electrons with a U may settle in several states, and this is the lowest that a search found in this cell.", "The band gap is direct, at the zone-boundary point k = (0.5, 0, 0.5). Both edges of the gap belong to the majority spin. The valence bands are as high at the zone-boundary point k = (0.5, 0, 0), to within 0.01 eV. Here k is in the reciprocal axes of the conventional cell."]}, "run_times": {"relaxation_and_ground_state": ["The learned potential PET-MAD, first guess at the structure, which DFT may not use (28 atoms): 14 s on 4 vCPUs (AMD EPYC).", "r²SCAN+U single point, 18 runs: from 11 s (28 atoms, 24 k-points, spin-polarised, light settings) to 2.7 min (56 atoms, 72 k-points, spin-polarised) on 16 vCPUs, summing to 13 min.", "r²SCAN+U single point (28 atoms, 24 k-points, light settings): 24 s on 4 vCPUs (Intel Xeon).", "r²SCAN+U search for the lowest filling of the orbitals, 2 runs (28 atoms, 12 k-points, spin-polarised, light settings): 63 s to 5.3 min each on 4 vCPUs (Intel Xeon).", "r²SCAN+U relaxation, 3 runs (28 atoms): from 43 s (40 k-points, 8 steps) to 6.9 min (160 k-points, spin-polarised, 12 steps) on 16 vCPUs (Intel Xeon), summing to 9.1 min.", "r²SCAN+U single point with band energies, 2 runs (28 atoms, 144 k-points, spin-polarised): 1.7 min (bands at 31 k-points) and 2.3 min (bands at 130 k-points) on 16 vCPUs (Intel Xeon).", "Together these used 7.5 vCPU-hours."]}}